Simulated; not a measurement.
{"formula": "TiMnNiAl", "space_group": "F-43m", "property": "orbital make-up of the electronic states", "method": {"name": "r²SCAN, with Löwdin's projections of the states", "program": "our DFT code", "known_error": "In our tests on 61 crystals, our DFT code and VASP agreed within 0.05 eV on a centre and 1 point on a share nine times in ten, but another choice of orbitals often changes a share by 10 to 60% of itself, and typically moves a centre by 0.1 eV, or by 0.3 for an early metal's d and 0.7 for a metal's p."}, "notes": ["Our DFT code projects the states on free atoms' orbitals, made orthogonal by Löwdin's method, and our own script averages over energy, so counts and shares are approximate.", "A shell's centre is the mean energy of the middle 80% of its filled states, over all its element's atoms, and its marks are the means around their 10% and 90% points. Its count includes its share of the bonds, so a formally empty shell has one too.", "Energies are from the Fermi level, and states are counted down to −12 eV, or −17 for Ti 3d and Al 3p. A shell may have gaps between its marks, so its centre is a mean and needn't be a level. Weight in a distant band can pull a mark far out, and the centre too.", "Densities of states are of both spins, and are converged to about 5%, except beside narrow peaks and in dips. Those at the Fermi level are averaged over about 0.1 eV, so beside a steep edge they take in its tail.", "The rest of the states lies in shells that aren't named, such as most elements' outer s, or in no orbital, as between the atoms. Most metals' empty p shells aren't projected on, so their neighbours' counts and shares take in part of that weight."], "caution": "The crystal's structure or ground state is in some doubt; see the notes after the results.", "values": {"filled_shells": {"Ti 3d": {"electrons_per_atom": 2.9, "centre_eV": -2.08, "lower_mark_eV": -4.6, "upper_mark_eV": -0.5}, "Mn 3d": {"electrons_per_atom": 6.2, "centre_eV": -1.06, "lower_mark_eV": -3.2, "upper_mark_eV": -0.4}, "Ni 3d": {"electrons_per_atom": 8.8, "centre_eV": -2.67, "lower_mark_eV": -3.7, "upper_mark_eV": -1.4}, "Al 3p": {"electrons_per_atom": 2.6, "centre_eV": -3.19, "lower_mark_eV": -5.6, "upper_mark_eV": -1.1}}, "states_at_the_fermi_level_per_eV_per_atom": 0.039, "mean_states_per_eV_per_atom_in_ranges_from_the_fermi_level": {"−1.5 to 0 eV": 1.17, "−0.3 to 0 eV": 0.11, "0 to 0.3 eV": 0.11, "0 to 1.5 eV": 0.67}, "shares_at_the_fermi_level_percent": {"Ti 3d": 29, "Ni 3d": 29, "Mn 3d": 24, "Al 3p": 7, "the rest": 11}, "states_at_the_fermi_level_per_eV_per_atom_of_its_element": {"Ti 3d": 0.046, "Mn 3d": 0.038, "Ni 3d": 0.045, "Al 3p": 0.012}}, "structure": {"cell": {"a": 5.836}, "sites": [["Ti", "4a", 0, 0, 0], ["Mn", "4c", 0.25, 0.25, 0.25], ["Ni", "4d", 0.75, 0.75, 0.75], ["Al", "4b", 0.5, 0.5, 0.5]], "relaxed_in": "r²SCAN", "starting_structure": "a calculated one from the Open Quantum Materials Database"}, "ground_state": {"method": "r²SCAN", "program": "our DFT code", "energy_above_hull_meV_per_atom": 78, "magnetic_order": "none"}, "notes_on_the_results": {"notes": ["Within 1.5 eV of the Fermi level the density of states, per eV and atom and averaged over about 0.1 eV, is highest (2.99) at −0.65 eV. It stays above half of that from −0.88 to −0.33 eV. Within 1.5 eV of the Fermi level it is lowest (0.039) at +0.05 eV.", "The remaining notes are on the crystal's structure and ground state.", "The ground state's bands, in r²SCAN, touch or overlap only slightly, and that functional can close a real gap."]}, "run_times": {"this_property": ["Our DFT code, r²SCAN single point with density of states (4 atoms, 11×11×11 k-mesh, 19×19×19 k-mesh for the density of states): 15 s on 4 vCPUs (AMD EPYC)."]}}